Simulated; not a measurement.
{"formula": "BaWN3", "space_group": "P2_1/c", "property": "band gap", "method": {"name": "HSE06, without phonons or spin–orbit coupling, but for the values that name the coupling", "program": "our DFT code", "known_error": "In our tests on 150 semiconductors to which it gave 1 to 4 eV, HSE06 missed the measured gap by 0.3 eV on average, and was up to about 1 eV too narrow in ionic ones."}, "notes": ["HSE06's band edges were sought on its k-mesh, at points where the ground state's bands lie at or near their edges, and where its own levels pointed to a narrower gap. So a place that symmetry doesn't fix is usually taken from those bands, and is only rough.", "The change that spin–orbit coupling makes to the gap is from HSE06 made self-consistent with it.", "In our tests on 16 gaps under 4 eV, HSE06 with the coupling was 0.2 eV narrower than measured on average, and it can be 1 eV narrower in an ionic crystal.", "Coordinates of k are in the reciprocal axes of the conventional cell."], "caution": "The crystal's structure or ground state is in some doubt; see the notes after the results.", "values": {"band_gap_eV": 2.29, "gap_type": "indirect", "valence_top_at": "near k = (0, 0.22, 0)", "conduction_bottom_at": "near k = (0.34, 0.26, −0.64)", "least_direct_gap_eV": 2.35, "least_direct_gap_at": "Γ", "band_gap_with_spin_orbit_eV": 2.21, "gap_type_with_spin_orbit": "indirect, but nearly direct", "least_direct_gap_with_spin_orbit_eV": 2.24}, "structure": {"cell": {"a": 7.603, "b": 5.733, "c": 10.22, "beta": 131.14}, "sites": [["Ba", "4e", 0.21, 0.2392, 0.3698], ["W", "4e", 0.3417, 0.7374, 0.638], ["N", "4e", 0.0825, 0.565, 0.5706], ["N", "4e", 0.2949, 0.7434, 0.9441], ["N", "4e", 0.375, 0.0596, 0.7081]], "relaxed_in": "r²SCAN", "starting_structure": "a calculated one from the Materials Project"}, "ground_state": {"method": "r²SCAN", "program": "our DFT code", "energy_above_hull_meV_per_atom": 37, "band_gap_eV": 1.74, "band_gap_with_spin_orbit_eV": 1.65, "magnetic_order": "none"}, "notes_on_the_results": {"notes": ["The remaining notes are on the crystal's structure and ground state.", "Only estimates put some other structures of this formula higher, so one may still be lower. They rest on stored DFT results in VASP's r²SCAN, shifted by a fit to the scale of our DFT code's r²SCAN. Only the shift depends on structures that a learned potential relaxed."]}, "run_times": {"this_property": ["Our DFT code, HSE06 single point with band energies, 2 runs (20 atoms): 16 s (12 k-points, bands at 3 k-points) and 29 s (36 k-points, bands at 10 k-points) on 16 vCPUs (AMD EPYC).", "Our DFT code, HSE06+SOC single point with band energies (20 atoms, 12 k-points, bands at 3 k-points): 64 s on 32 vCPUs (AMD EPYC).", "Together these used 46 vCPU-minutes."]}}